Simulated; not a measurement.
{"formula": "Y5Ni2Sb", "space_group": "I4/mcm", "property": "Mössbauer parameters", "of": {"nucleus": "121Sb"}, "method": {"name": "r²SCAN", "program": "dft", "known_error": "In our tests its isomer shifts missed 16 measured ones by 0.5 mm/s on average, and its quadrupole couplings missed 83 measured ones of various elements, three of them Sb's, by 10% in the median."}, "notes": ["The parameters are for atoms at rest. Velocities are for the γ ray of 37.13 keV. The coupling is eQVzz, for the ground level's tabulated quadrupole moment Q of −543 mb (Stone, IAEA, INDC(NDS)-0833, 2021).", "The isomer shift is against InSb, from the density at the nucleus by a straight line that is fitted to the measured shifts of 16 sites. In our tests that line put InSb itself at +0.47 mm/s, and not at zero. How well it ranks similar crystals hasn't been tested.", "Spin–orbit coupling is left out, which can move the gradients at and beside Sb. In our tests it moved some heavy elements' by next to nothing, and Bi's in Bi₂Se₃ by over half."], "structure": {"cell": {"a": 7.671, "c": 13.292}, "sites": [["Y", "4c", 0, 0, 0], ["Y", "16l", 0.1565, 0.6565, 0.1368], ["Ni", "8h", 0.3692, 0.8692, 0], ["Sb", "4a", 0, 0, 0.25]], "relaxed_in": "r²SCAN", "starting_structure": "a calculated one from the Materials Project"}, "values": {"sites": {"Sb": {"isomer_shift_mm_per_s": 1.78, "quadrupole_coupling_mm_per_s": -0.37, "Vzz_1e21_V_per_m2": 0.85, "asymmetry": 0, "Vzz_axis": "along c (towards a neighbouring Y)"}}}, "ground_state": {"method": "r²SCAN", "program": "dft", "energy_above_hull_meV_per_atom": 16, "magnetic_order": "none"}, "notes_on_the_results": {"notes": ["By Löwdin's projections, Sb's valence shell holds 1.50 s and 3.96 p electrons, of which the p orbital along the axis of Vzz holds 1.31 electrons, and the two across it 1.32 each on average. These counts move charge from anions to cations, so they compare only between sites with like neighbours, and to about 0.03 electron. In our tests an imbalance of under 0.2 electron followed the gradient poorly. In a few test crystals an s electron was worth about −19 mm/s of shift, and a p electron +1."]}, "run_times": {"this_property": ["r²SCAN single point with electric field gradients (16 atoms, 600 k-points): 20 s on 16 vCPUs (AMD EPYC).", "r²SCAN single point with electric field gradients (16 atoms, 245 k-points): 34 s on 4 vCPUs (AMD EPYC).", "r²SCAN single point (16 atoms, 245 k-points): 42 s on 4 vCPUs (AMD EPYC).", "Together these used 10 vCPU-minutes."]}}